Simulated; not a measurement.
{"material": "amorphous SiO₂/largely crystalline HfO₂ with an oxide layer of 50% Sc and 50% W", "family": "dipole layers between amorphous silica and largely crystalline hafnia", "design": {"dopant": "W", "codopant": "Sc", "share": 50}, "added_cations_1e14_per_cm2": {"Sc": 3.63, "W": 3.63}, "method": "Learned potentials made this structure. NEP89 quenched the two films, and PET-MAD relaxed them, and then, with every mass set to 25 u, melted the middle of the stack at 5000 K, held it at 3200 K for 4.5 ps, cooled it to 1400 K in 9 ps and then to 100 K, and relaxed it. r²SCAN at 500 eV (PAW, Γ point, dipole correction) then relaxed it for up to 12 steps, towards 0.12 eV/Å. Atoms tagged 0 stayed where the potentials put them, and those tagged 2 moved as one body. The undoped stacks' and crystalline oxides' values were calculated beforehand in the DFT code, with the same PAW files. A threshold shift is the vacuum step of a blank, which is the same stack with a layer of HfO₂, less this stack's.", "check_against_measurements": "This method missed its check: for six elements, differences between mean shifts were 0.32 V off, where 0.25 was allowed and predicting no change gives 0.44. That supports a large change's direction, and not its size. The other quantities are unchecked. Measured with Sc alone, in other stacks: −0.05 V for a whole film of its oxide, with fixed charge taken out (Adachi et al., ECS Transactions 11(4), 157, 2007). No measured shift was compared for W.", "limits": "There is no silicon channel, gate metal or fixed charge, and the layer was put at the interface by hand. The potentials have no explicit long-range electrostatics. PET-MAD's energies favour large dipoles more than r²SCAN's do, so it probably exaggerates differences between layers. The slab's free faces can set its gap. The melt's height is fixed by an assumed volume for each oxide, which the added thickness mostly repeats.", "note": "This is one small glass. Its step scatters from glass to glass by 0.6 to 1.2 V, depending on the layer, so only the mean of many is a prediction. A state's shares are as the DFT code divides it among the atoms, and another division would give other shares.", "zero_of_the_shifts": "The blank only adds HfO₂ to HfO₂, which should shift nothing, yet its vacuum step lies 0.26 ± 0.05 V from that of the stack with no layer, for an unknown cause. So the zero of these shifts is unsure by about that much, and those from the blank were mostly more negative than the measured ones. This layer's mean shift is negative from the blank and positive from the stack with no layer, so the calculation doesn't show which way it moves a threshold.", "threshold_shift_of_all_cells_V": {"mean": -0.121, "standard_error": 0.074, "cells": 128, "mean_from_the_stack_with_no_layer": 0.144}, "r2SCAN": {"vacuum_step_hafnia_less_silica_eV": -1.042, "slab_gap_eV": 3.381, "highest_filled_state_shares": {"O": 0.94, "Si": 0.03, "Hf": 0.0, "Sc": 0.02, "W": 0.0}, "lowest_empty_state_shares": {"O": 0.39, "Si": 0.01, "Hf": 0.05, "Sc": 0.01, "W": 0.54}, "threshold_shift_V": -0.323, "largest_force_left_eV_per_angstrom": 0.097, "dopants": {"Sc": {"effective_coordination_number": 4.56, "oxygen_bond_angstrom": 2.031, "share_of_its_oxygens_on_Si": 0.55, "share_of_its_oxygens_on_Hf": 0.25}, "W": {"effective_coordination_number": 4.26, "oxygen_bond_angstrom": 1.826, "share_of_its_oxygens_on_Si": 0.16, "share_of_its_oxygens_on_Hf": 0.47}}, "Si_O_Si_bridges": 41, "oxygens_on_one_Si": 13, "O_O_bonds": 0}, "structure_from_the_learned_potentials": {"cell_angstrom": [10.5, 10.5, 30.0], "elements": "O O O O O Si Si O Si Si Si Si O O O O O O Si O O O Si O Si Si O Si Si O O O O O O Si O O O O Si O O O O Si Si Si O O O Si Si Si O O O O O O O Si O O O Si O O Si Si O O Hf O O O Hf Hf O O O O Hf O O Hf O O Hf O Hf O O O Hf O O O O O Hf Hf O O O O O O O Hf O O O O O O O Hf Hf Hf Hf O O O O O Hf O O Hf Hf O O Hf Hf O O Hf Hf O Hf Hf O O O O O O Sc Sc O W O O O O O O O O W O O O W W O O Sc Sc", "tags": "00011101110100101100001110110011101000110001010010101100001001111000111112211211212111211122221112222112222221121112112221112222221211211211122111111111111111111111111111", "positions_angstrom": [[0.65, 7.372, 8.767], [7.923, 1.244, 8.996], [8.606, 9.774, 5.983], [4.221, 4.117, 14.484], [3.278, 10.305, 10.868], [7.274, 5.56, 9.967], [7.054, 9.508, 6.426], [6.11, 6.285, 10.765], [8.066, 2.866, 9.35], [5.828, 7.238, 12.05], [3.577, 5.791, 7.358], [5.302, 10.418, 14.356], [9.646, 9.429, 8.291], [1.666, 3.479, 5.431], [9.008, 8.145, 10.441], [0.365, 2.667, 7.529], [10.361, 3.912, 12.461], [2.298, 6.859, 11.053], [6.63, 6.561, 7.161], [2.725, 1.775, 7.052], [2.504, 6.864, 6.759], [7.392, 6.573, 8.606], [3.046, 3.297, 15.269], [1.201, 1.255, 11.558], [4.798, 1.625, 16.894], [6.426, 0.661, 8.733], [5.66, 0.424, 10.136], [9.908, 4.391, 11.029], [10.016, 9.482, 6.722], [9.395, 3.806, 5.658], [9.369, 3.05, 10.255], [8.685, 5.527, 10.865], [5.154, 8.594, 11.463], [0.58, 0.2, 6.54], [1.969, 4.416, 15.826], [1.262, 1.297, 7.542], [8.175, 3.65, 7.971], [7.003, 2.709, 5.732], [6.909, 3.929, 9.936], [4.847, 6.301, 12.918], [0.353, 3.848, 6.382], [1.536, 0.612, 8.971], [5.041, 6.431, 7.45], [4.718, 1.022, 15.401], [3.737, 4.37, 6.612], [1.704, 6.87, 12.653], [5.783, 1.675, 6.041], [3.136, 2.977, 6.047], [9.666, 1.258, 13.953], [4.432, 2.27, 5.314], [4.553, 9.074, 14.672], [7.929, 3.869, 6.385], [1.76, 6.034, 9.818], [1.744, 0.182, 10.534], [6.676, 9.743, 7.998], [6.801, 7.912, 6.256], [5.627, 1.62, 7.676], [6.175, 0.134, 5.599], [2.127, 8.148, 13.501], [0.434, 5.36, 6.999], [0.163, 8.031, 6.306], [10.202, 8.665, 9.591], [0.823, 9.32, 10.531], [7.145, 7.507, 12.895], [0.152, 6.582, 12.495], [0.928, 6.899, 7.212], [2.892, 5.455, 8.789], [7.207, 5.324, 6.274], [4.822, 10.168, 11.33], [3.909, 5.626, 13.99], [0.654, 4.935, 10.088], [2.424, 5.572, 13.358], [10.156, 3.047, 18.588], [1.48, 0.147, 22.673], [10.224, 8.252, 24.683], [6.849, 9.276, 21.01], [6.714, 7.877, 19.496], [3.228, 1.563, 23.157], [8.346, 9.134, 18.832], [10.02, 9.322, 20.82], [6.729, 0.194, 24.628], [4.729, 8.747, 19.813], [10.226, 6.812, 23.16], [5.196, 6.355, 19.007], [1.944, 8.836, 20.096], [8.459, 5.172, 20.546], [4.976, 7.926, 22.869], [3.234, 6.421, 20.93], [1.22, 0.095, 20.578], [5.917, 5.244, 16.585], [4.977, 9.4, 24.258], [8.488, 5.398, 22.674], [3.227, 0.194, 24.629], [8.474, 7.924, 22.872], [3.093, 2.506, 19.17], [3.225, 1.09, 20.805], [8.306, 3.881, 18.836], [6.723, 8.252, 24.686], [4.976, 2.678, 22.866], [6.728, 5.443, 24.628], [4.977, 4.149, 24.257], [1.463, 5.134, 20.573], [7.986, 10.417, 12.232], [10.23, 5.443, 24.633], [3.227, 5.445, 24.631], [3.228, 8.254, 24.684], [8.488, 0.146, 22.674], [1.479, 5.397, 22.674], [10.229, 0.192, 24.631], [10.11, 7.918, 19.438], [10.241, 4.048, 20.475], [8.477, 2.675, 22.871], [3.132, 3.879, 20.78], [8.469, 6.687, 19.21], [1.634, 3.89, 18.739], [1.476, 7.925, 22.873], [6.683, 6.524, 21.049], [3.162, 7.624, 19.174], [3.225, 6.814, 23.158], [6.724, 6.814, 23.16], [1.477, 9.399, 24.259], [3.252, 5.74, 17.804], [6.753, 4.035, 20.762], [9.49, 8.86, 13.854], [4.982, 0.151, 22.673], [10.229, 3.002, 24.681], [8.477, 9.398, 24.259], [6.725, 3.004, 24.682], [1.48, 2.675, 22.869], [1.479, 4.148, 24.258], [8.397, 0.065, 20.488], [3.229, 3.003, 24.683], [6.493, 0.321, 19.024], [4.95, 4.977, 20.584], [6.726, 1.565, 23.158], [10.283, 6.555, 21.054], [10.127, 1.313, 21.046], [8.48, 4.149, 24.258], [5.166, 0.011, 20.507], [6.773, 1.464, 21.039], [6.848, 2.562, 19.2], [10.228, 1.562, 23.157], [4.978, 5.399, 22.672], [1.28, 1.256, 18.842], [1.636, 10.273, 15.878], [4.966, 3.359, 19.16], [4.144, 0.939, 18.241], [2.243, 2.302, 14.355], [8.992, 7.542, 12.29], [7.583, 0.055, 17.369], [6.383, 1.934, 17.167], [0.408, 0.292, 17.002], [9.294, 10.345, 16.267], [3.662, 2.826, 16.747], [6.93, 10.38, 14.871], [5.148, 0.364, 12.791], [8.738, 1.353, 18.724], [6.243, 7.907, 17.344], [3.974, 6.592, 15.344], [0.378, 9.397, 18.179], [8.565, 10.363, 13.838], [3.537, 8.207, 17.312], [10.274, 4.817, 17.4], [1.203, 6.536, 18.948], [4.981, 6.601, 17.015], [1.407, 5.544, 17.128], [0.144, 2.1, 16.806], [1.204, 7.03, 16.241], [2.796, 8.497, 15.329], [0.713, 2.277, 13.11]]}, "structure_after_r2SCAN": {"cell_angstrom": [10.5, 10.5, 30.0], "elements": "O O O O O Si Si O Si Si Si Si O O O O O O Si O O O Si O Si Si O Si Si O O O O O O Si O O O O Si O O O O Si Si Si O O O Si Si Si O O O O O O O Si O O O Si O O Si Si O O Hf O O O Hf Hf O O O O Hf O O Hf O O Hf O Hf O O O Hf O O O O O Hf Hf O O O O O O O Hf O O O O O O O Hf Hf Hf Hf O O O O O Hf O O Hf Hf O O Hf Hf O O Hf Hf O Hf Hf O O O O O O Sc Sc O W O O O O O O O O W O O O W W O O Sc Sc", "tags": "00011101110100101100001110110011101000110001010010101100001001111000111112211211212111211122221112222112222221121112112221112222221211211211122111111111111111111111111111", "positions_angstrom": [[0.65, 7.372, 8.767], [7.923, 1.244, 8.996], [8.606, 9.774, 5.983], [4.021, 4.156, 14.44], [3.234, 10.345, 10.869], [7.239, 5.572, 9.96], [7.054, 9.508, 6.426], [6.081, 6.321, 10.744], [8.047, 2.878, 9.354], [5.767, 7.257, 12.037], [3.577, 5.791, 7.358], [5.148, 10.438, 14.322], [9.646, 9.429, 8.291], [1.666, 3.479, 5.431], [8.949, 8.196, 10.431], [0.365, 2.667, 7.529], [10.297, 4.005, 12.456], [2.302, 6.928, 10.967], [6.63, 6.561, 7.161], [2.725, 1.775, 7.052], [2.504, 6.864, 6.759], [7.392, 6.573, 8.606], [2.789, 3.381, 15.173], [1.1, 1.263, 11.516], [4.495, 1.676, 16.819], [6.426, 0.661, 8.733], [5.632, 0.425, 10.122], [9.881, 4.454, 11.003], [10.016, 9.482, 6.722], [9.395, 3.806, 5.658], [9.348, 3.09, 10.255], [8.65, 5.564, 10.836], [5.093, 8.621, 11.466], [0.58, 0.2, 6.54], [1.701, 4.504, 15.665], [1.262, 1.297, 7.542], [8.175, 3.65, 7.971], [7.003, 2.709, 5.732], [6.882, 3.94, 9.926], [4.804, 6.271, 12.877], [0.353, 3.848, 6.382], [1.536, 0.612, 8.971], [5.041, 6.431, 7.45], [4.417, 0.936, 15.395], [3.737, 4.37, 6.612], [1.642, 6.96, 12.521], [5.783, 1.675, 6.041], [3.136, 2.977, 6.047], [9.453, 1.4, 13.862], [4.432, 2.27, 5.314], [4.467, 9.041, 14.542], [7.929, 3.869, 6.385], [1.739, 6.065, 9.777], [1.699, 0.187, 10.532], [6.676, 9.743, 7.998], [6.801, 7.912, 6.256], [5.627, 1.62, 7.676], [6.175, 0.134, 5.599], [2.026, 8.254, 13.351], [0.434, 5.36, 6.999], [0.163, 8.031, 6.306], [10.176, 8.667, 9.597], [0.803, 9.314, 10.526], [7.072, 7.536, 12.894], [0.101, 6.663, 12.328], [0.928, 6.899, 7.212], [2.892, 5.455, 8.789], [7.207, 5.324, 6.274], [4.776, 10.198, 11.319], [3.77, 5.662, 13.894], [0.642, 4.963, 10.068], [2.316, 5.641, 13.216], [9.786, 3.259, 18.337], [1.109, 0.296, 22.457], [9.853, 8.401, 24.467], [6.503, 9.447, 20.792], [6.374, 8.055, 19.302], [2.856, 1.713, 22.94], [8.042, 9.301, 18.615], [9.664, 9.463, 20.634], [6.357, 0.343, 24.411], [4.385, 8.914, 19.618], [9.854, 6.961, 22.943], [4.849, 6.52, 18.856], [1.605, 8.963, 19.936], [8.098, 5.346, 20.332], [4.604, 8.076, 22.653], [2.871, 6.563, 20.715], [0.87, 0.228, 20.373], [5.651, 5.303, 16.512], [4.605, 9.549, 24.042], [8.116, 5.547, 22.457], [2.855, 0.343, 24.413], [8.102, 8.073, 22.655], [2.742, 2.687, 19.016], [2.849, 1.262, 20.639], [7.938, 4.087, 18.604], [6.351, 8.402, 24.47], [4.605, 2.827, 22.65], [6.357, 5.592, 24.412], [4.606, 4.298, 24.04], [1.094, 5.298, 20.36], [7.739, 10.526, 12.245], [9.858, 5.592, 24.417], [2.856, 5.594, 24.415], [2.856, 8.403, 24.467], [8.116, 0.296, 22.457], [1.108, 5.546, 22.458], [9.858, 0.341, 24.415], [9.769, 8.086, 19.235], [9.872, 4.209, 20.234], [8.106, 2.824, 22.655], [2.76, 4.034, 20.595], [8.123, 6.864, 19.012], [1.276, 4.053, 18.541], [1.105, 8.074, 22.656], [6.336, 6.686, 20.842], [2.831, 7.779, 18.988], [2.854, 6.964, 22.942], [6.353, 6.963, 22.943], [1.106, 9.548, 24.042], [2.933, 5.87, 17.641], [6.411, 4.198, 20.565], [9.391, 9.0, 13.752], [4.61, 0.3, 22.456], [9.857, 3.152, 24.464], [8.106, 9.547, 24.042], [6.354, 3.153, 24.466], [1.108, 2.824, 22.653], [1.108, 4.298, 24.042], [8.05, 0.224, 20.281], [2.858, 3.152, 24.466], [6.222, 0.453, 18.816], [4.597, 5.124, 20.397], [6.355, 1.714, 22.941], [9.934, 6.703, 20.836], [9.782, 1.458, 20.821], [8.109, 4.298, 24.041], [4.802, 0.2, 20.249], [6.41, 1.628, 20.818], [6.515, 2.743, 19.001], [9.857, 1.711, 22.94], [4.607, 5.549, 22.456], [1.009, 1.394, 18.623], [1.442, 10.405, 15.753], [4.617, 3.53, 18.989], [3.886, 1.054, 18.226], [2.072, 2.332, 14.261], [8.922, 7.601, 12.284], [7.345, 0.23, 17.181], [6.05, 2.109, 17.007], [0.206, 0.471, 16.853], [9.09, 10.493, 16.106], [3.337, 2.85, 16.655], [6.756, 10.489, 14.883], [5.045, 0.431, 12.772], [8.417, 1.56, 18.507], [5.957, 7.99, 17.162], [3.74, 6.661, 15.212], [0.092, 9.593, 18.051], [8.402, 10.468, 13.816], [3.279, 8.335, 17.137], [9.946, 4.996, 17.141], [0.856, 6.698, 18.716], [4.712, 6.679, 16.874], [1.109, 5.688, 16.922], [-0.106, 2.263, 16.61], [0.951, 7.146, 15.987], [2.636, 8.636, 15.182], [0.554, 2.311, 13.027]]}, "run_times": ["melt and quench of 2 cells with the learned potential PET-MAD, 64 runs (170 atoms): 4,254 to 5,451 s each on 4 vCPUs (AMD EPYC).", "r²SCAN relaxation, 128 runs (170 atoms): 150 to 1,060 s each on 16 vCPUs (AMD EPYC, Intel Xeon).", "HSE06 single point, 4 runs (170 atoms): 448 to 1,343 s each on 16 vCPUs (AMD EPYC, Intel Xeon)."]}